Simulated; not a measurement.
{"material": "amorphous B₀.₆Ti₀.₄O₁.₇ on GaAs", "family": "amorphous insulators on silicon, germanium and other cubic channels", "design": {"channel": "GaAs", "host": "B", "guest": "Ti", "share": 0.4, "nitrogen": 0}, "what": "one periodic stack of amorphous B₀.₆Ti₀.₄O₁.₇ and GaAs(001), with two interfaces", "formula": "Ga48Ti23As40B34O109", "method": "A stack is periodic, with two abrupt interfaces on GaAs(001), and has no native oxide, interlayer, hydrogen or fixed charge. Both of the channel's faces end in Ga. The insulator has just enough extra anions to take the electrons of the faces' cut bonds. The insulator was melted and quenched between the faces by the learned potential PET-MAD, with every mass set to 25 u, under restraints that keep the channel whole, its back bonds free of anions, the anions apart and the film unpolarised. Then r²SCAN relaxed it for up to about eight steps at one k-point, with the channel's inner planes held, and lined up the two sides by the potentials at their atoms. The insulator's edges are medians over 6 cells of the glass alone, which PET-MAD quenched and r²SCAN relaxed. They are from PBE0 with 1/ε∞ of exact exchange, in one snapshot of PET-MAD's zero-point and 300 K vibrations. The channel's edges are HSE06's at r²SCAN's lattice, with the valence edge raised as spin–orbit coupling raises r²SCAN's. The code is our DFT code, but for the channel's lattice and spin–orbit shift and the glass's ε∞, which are VASP's.", "check_against_measurements": {"summary": "This method failed its check, against internal photoemission from one group on 12 channels and photoemission from seven groups on silicon. Between channels, a change in the insulator's conduction edge over the channel's valence edge was 0.68 eV off (root mean square), where 0.5 was allowed and predicting no change gives 0.70. A change of insulator was 0.69 eV off for electrons, against 0.64, and 0.87 for holes, against 0.92. Without silica, both were about twice as far off as predicting no change. Against internal photoemission, the conduction edges of insulators other than silica lay 0.5 eV too low on silicon, on average, and 0.5 eV too high on germanium. Barriers for holes were 0.7 eV too high on average, and Al₂O₃'s and HfO₂'s on silicon 0.9 to 2.3 eV too high. Nine of the alloy channels weren't compared, SiGe among them. The channel's gap, which the barrier for electrons subtracts, is unchecked, as are the density, the permittivity and the bonds.", "properties": {}}, "caveats": ["The potential feels no long-range field, and it sets where the ions near the interface end up, and so the interface's dipole. Melting eight pairs again in r²SCAN moved their mean barriers by up to 0.7 eV, and the standard errors leave that out.", "A stack has a gap if r²SCAN gives it over 0.3 eV at its one k-point. The others are averaged in, and the mean is unsound if they are the majority.", "By our own rule, a cell is partly crystallised if its cations' strongest Bragg peak is over half a perfect crystal's. Glassy ones have 0.15 to 0.4 of it, and some lie between.", "The hybrid's gaps of these glasses can miss those of real films by about 2 eV either way. Silica's is 9.9 eV against a measured 8.9 (Afanas'ev and Stesmans, 2000)."], "this_stack": {"electron_barrier_ev": 0.79, "hole_barrier_ev": 4.505, "r2scan_gap_at_one_k_point_ev": 0.638}, "mean_of_all_stacks": {"electron_barrier_ev": 1.27, "hole_barrier_ev": 4.026, "percent_with_a_gap": 90.0}, "partly_crystallised": false, "strongest_bragg_peak_of_the_cations": 0.128, "mean_atom_of_the_channel_faces": {"bonds_to_insulator_anions": 2.0, "bonds_to_insulator_cations": 0.062, "bonds_along_the_face": 0.0, "share_with_under_four_bonds": 0.0}, "largest_force_left_ev_angstrom": 0.356, "quench_ps": 14.1, "structure_from_learned_potential": {"lattice_angstrom": [[11.336, 0.0, 0.0], [0.0, 11.336, 0.0], [0.0, 0.0, 33.444]], "sites_fractional": [["Ga", 0.0138, 0.0172, 0.4249], ["Ga", 0.2204, 0.2182, 0.4267], ["Ga", 0.0338, 0.5148, 0.4235], ["Ga", 0.2172, 0.7349, 0.4218], ["Ga", 0.5194, 0.0147, 0.4158], ["Ga", 0.7427, 0.2627, 0.4253], ["Ga", 0.5064, 0.5317, 0.4283], ["Ga", 0.7441, 0.6967, 0.4304], ["As", 0.1361, 0.3714, 0.3819], ["As", 0.3694, 0.1244, 0.3813], ["As", 0.1153, 0.8773, 0.3801], ["As", 0.3714, 0.6321, 0.3821], ["As", 0.6139, 0.3842, 0.3838], ["As", 0.8734, 0.1342, 0.3844], ["As", 0.6416, 0.8641, 0.3861], ["As", 0.8803, 0.6157, 0.3815], ["Ga", 0.001, 0.2534, 0.3406], ["Ga", 0.2475, 0.9954, 0.3389], ["Ga", 0.9955, 0.7502, 0.339], ["Ga", 0.2556, 0.5002, 0.3398], ["Ga", 0.4988, 0.2524, 0.34], ["Ga", 0.7533, 0.0024, 0.3414], ["Ga", 0.5019, 0.7528, 0.3409], ["Ga", 0.7473, 0.4977, 0.3398], ["As", 0.125, 0.125, 0.2966], ["As", 0.375, 0.375, 0.2966], ["As", 0.125, 0.625, 0.2966], ["As", 0.375, 0.875, 0.2966], ["As", 0.625, 0.125, 0.2966], ["As", 0.875, 0.375, 0.2966], ["As", 0.625, 0.625, 0.2966], ["As", 0.875, 0.875, 0.2966], ["Ga", 0.0, 0.0, 0.2542], ["Ga", 0.25, 0.25, 0.2542], ["Ga", 0.0, 0.5, 0.2542], ["Ga", 0.25, 0.75, 0.2542], ["Ga", 0.5, 0.0, 0.2542], ["Ga", 0.75, 0.25, 0.2542], ["Ga", 0.5, 0.5, 0.2542], ["Ga", 0.75, 0.75, 0.2542], ["As", 0.125, 0.375, 0.2119], ["As", 0.375, 0.125, 0.2119], ["As", 0.125, 0.875, 0.2119], ["As", 0.375, 0.625, 0.2119], ["As", 0.625, 0.375, 0.2119], ["As", 0.875, 0.125, 0.2119], ["As", 0.625, 0.875, 0.2119], ["As", 0.875, 0.625, 0.2119], ["Ga", 0.0, 0.25, 0.1695], ["Ga", 0.25, 0.0, 0.1695], ["Ga", 0.0, 0.75, 0.1695], ["Ga", 0.25, 0.5, 0.1695], ["Ga", 0.5, 0.25, 0.1695], ["Ga", 0.75, 0.0, 0.1695], ["Ga", 0.5, 0.75, 0.1695], ["Ga", 0.75, 0.5, 0.1695], ["As", 0.125, 0.125, 0.1271], ["As", 0.375, 0.375, 0.1271], ["As", 0.125, 0.625, 0.1271], ["As", 0.375, 0.875, 0.1271], ["As", 0.625, 0.125, 0.1271], ["As", 0.875, 0.375, 0.1271], ["As", 0.625, 0.625, 0.1271], ["As", 0.875, 0.875, 0.1271], ["Ga", 1.0, 0.9992, 0.0843], ["Ga", 0.2469, 0.2499, 0.0851], ["Ga", 0.0052, 0.499, 0.0849], ["Ga", 0.2517, 0.7474, 0.0843], ["Ga", 0.497, 0.9987, 0.0851], ["Ga", 0.749, 0.2512, 0.0863], ["Ga", 0.5013, 0.4974, 0.0867], ["Ga", 0.7558, 0.748, 0.0857], ["As", 0.1215, 0.3697, 0.0412], ["As", 0.3727, 0.1279, 0.0436], ["As", 0.1235, 0.8696, 0.0425], ["As", 0.3827, 0.618, 0.0429], ["As", 0.6256, 0.3761, 0.0452], ["As", 0.8747, 0.1324, 0.0443], ["As", 0.6254, 0.8687, 0.0456], ["As", 0.883, 0.6246, 0.0439], ["Ga", 0.9686, 0.2731, 0.9978], ["Ga", 0.2654, 0.9829, 0.0052], ["Ga", 0.9829, 0.7643, 0.9997], ["Ga", 0.275, 0.4709, 0.0045], ["Ga", 0.5035, 0.2525, 0.0035], ["Ga", 0.7205, 0.0297, 0.0102], ["Ga", 0.5484, 0.7046, 0.0055], ["Ga", 0.7662, 0.4874, 0.005], ["O", 0.2691, 0.4997, 0.5199], ["O", 0.2103, 0.2793, 0.7274], ["O", 0.1883, 0.688, 0.5827], ["B", 0.8675, 0.6274, 0.5071], ["O", 0.0345, 0.8753, 0.5444], ["B", 0.8523, 0.4238, 0.4777], ["O", 0.0374, 0.8807, 0.6237], ["O", 0.3009, 0.943, 0.6839], ["O", 0.7222, 0.9169, 0.8392], ["B", 0.4596, 0.9927, 0.8805], ["B", 0.6224, 0.6102, 0.638], ["O", 0.0216, 0.3604, 0.7396], ["O", 0.2546, 0.4777, 0.9501], ["B", 0.4013, 0.0086, 0.6771], ["O", 0.7661, 0.3413, 0.4724], ["B", 0.0335, 0.3753, 0.6418], ["O", 0.7759, 0.7807, 0.9389], ["O", 0.7245, 0.0025, 0.5958], ["O", 0.2834, 0.8283, 0.4607], ["O", 0.587, 0.9173, 0.5519], ["O", 0.3327, 0.5485, 0.6073], ["O", 0.3845, 0.8802, 0.9923], ["O", 0.8356, 0.7142, 0.4791], ["O", 0.5773, 0.5757, 0.8325], ["Ti", 0.8512, 0.5405, 0.6765], ["O", 0.2449, 0.3341, 0.796], ["O", 0.9352, 0.1251, 0.6232], ["O", 0.6766, 0.3267, 0.8565], ["O", 0.9338, 0.68, 0.5373], ["B", 0.3384, 0.3961, 0.9416], ["Ti", 0.301, 0.323, 0.8476], ["O", 0.3386, 0.9803, 0.8736], ["O", 0.4422, 0.5435, 0.779], ["O", 0.0074, 0.0134, 0.7567], ["O", 0.5171, 0.7314, 0.7598], ["B", 0.5075, 0.6143, 0.7527], ["B", 0.2883, 0.6604, 0.6018], ["O", 0.5004, 0.0257, 0.4757], ["O", 0.465, 0.7561, 0.6793], ["O", 0.6763, 0.1047, 0.8108], ["Ti", 0.2171, 0.9171, 0.9037], ["O", 0.3542, 0.8669, 0.5255], ["O", 0.4911, 0.3008, 0.6153], ["B", 0.4631, 0.7361, 0.6389], ["O", 0.9288, 0.4291, 0.648], ["O", 0.6096, 0.136, 0.9866], ["Ti", 0.7789, 0.1031, 0.6325], ["O", 0.0792, 0.3681, 0.6033], ["O", 0.1918, 0.0185, 0.9554], ["Ti", 0.295, 0.7837, 0.6892], ["O", 0.096, 0.3281, 0.6729], ["O", 0.0117, 0.7226, 0.9476], ["O", 0.5541, 0.5116, 0.6511], ["O", 0.7205, 0.8399, 0.7076], ["O", 0.7785, 0.0241, 0.6794], ["Ti", 0.3178, 0.0572, 0.8126], ["O", 0.9498, 0.5272, 0.8031], ["O", 0.369, 0.1897, 0.8463], ["Ti", 0.3957, 0.4229, 0.6338], ["B", 0.7988, 0.8817, 0.9592], ["O", 0.1236, 0.6275, 0.4461], ["Ti", 0.6664, 0.6419, 0.9231], ["B", 0.657, 0.0207, 0.8467], ["O", 0.3681, 0.6752, 0.5009], ["O", 0.1987, 0.7018, 0.8167], ["O", 0.4834, 0.3271, 0.5308], ["B", 0.6081, 0.2698, 0.608], ["O", 0.5829, 0.4994, 0.9149], ["O", 0.7345, 0.9848, 0.9551], ["O", 0.1959, 0.0932, 0.6106], ["O", 0.4075, 0.0939, 0.5637], ["B", 0.0032, 0.9868, 0.7178], ["O", 0.5699, 0.2519, 0.923], ["B", 0.3313, 0.7878, 0.4943], ["B", 0.911, 0.9991, 0.7844], ["O", 0.9615, 0.6758, 0.6217], ["Ti", 0.5478, 0.3734, 0.8875], ["Ti", 0.0048, 0.7569, 0.6651], ["O", 0.558, 0.5622, 0.72], ["O", 0.9381, 0.6499, 0.7002], ["O", 0.9311, 0.2626, 0.8676], ["B", 0.027, 0.337, 0.8666], ["Ti", 0.33, 0.35, 0.513], ["O", 0.9199, 0.0947, 0.8192], ["Ti", 0.0425, 0.1233, 0.8532], ["O", 0.4941, 0.7424, 0.9551], ["O", 0.0273, 0.4555, 0.8656], ["O", 0.1329, 0.275, 0.8662], ["B", 0.3987, 0.8155, 0.9584], ["O", 0.8004, 0.4702, 0.7231], ["Ti", 0.3366, 0.1629, 0.6063], ["Ti", 0.6239, 0.1022, 0.9287], ["O", 0.926, 0.892, 0.7034], ["O", 0.5594, 0.6967, 0.6188], ["O", 0.8201, 0.3109, 0.7921], ["Ti", 0.0644, 0.0359, 0.6344], ["B", 0.5789, 0.2602, 0.5365], ["O", 0.1623, 0.063, 0.8261], ["B", 0.582, 0.1181, 0.4769], ["B", 0.8047, 0.9218, 0.6987], ["B", 0.2559, 0.2579, 0.7642], ["O", 0.0716, 0.0467, 0.9031], ["O", 0.1561, 0.7221, 0.6735], ["O", 0.6283, 0.1414, 0.4406], ["O", 0.6799, 0.2322, 0.6378], ["B", 0.6951, 0.028, 0.7777], ["O", 0.4013, 0.4451, 0.6889], ["O", 0.315, 0.1524, 0.7693], ["O", 0.9411, 0.9359, 0.4656], ["O", 0.8031, 0.0207, 0.7617], ["O", 0.296, 0.7351, 0.7392], ["O", 0.8617, 0.3799, 0.9807], ["O", 0.2711, 0.3199, 0.6266], ["B", 0.505, 0.5048, 0.6898], ["O", 0.601, 0.7231, 0.8816], ["O", 0.2387, 0.2932, 0.5596], ["O", 0.8876, 0.8411, 0.8739], ["O", 0.7046, 0.0938, 0.8798], ["O", 0.6176, 0.6249, 0.4499], ["O", 0.6095, 0.1654, 0.5126], ["O", 0.0701, 0.0388, 0.6894], ["O", 0.7345, 0.6143, 0.647], ["O", 0.6497, 0.2697, 0.5698], ["Ti", 0.5711, 0.8619, 0.7246], ["O", 0.3094, 0.8177, 0.9301], ["B", 0.9987, 0.5426, 0.8389], ["O", 0.436, 0.7298, 0.8377], ["B", 0.0972, 0.0894, 0.9419], ["O", 0.4104, 0.4846, 0.4714], ["B", 0.8386, 0.8834, 0.8392], ["O", 0.3389, 0.91, 0.7928], ["O", 0.4981, 0.0076, 0.919], ["B", 0.7023, 0.9446, 0.5606], ["O", 0.6025, 0.9633, 0.7649], ["O", 0.3671, 0.3607, 0.9039], ["Ti", 0.4582, 0.9809, 0.5302], ["O", 0.8781, 0.8874, 0.9899], ["O", 0.0447, 0.1776, 0.9605], ["O", 0.8342, 0.514, 0.506], ["O", 0.4443, 0.4192, 0.8373], ["O", 0.2979, 0.2612, 0.4726], ["O", 0.9099, 0.8904, 0.8063], ["O", 0.809, 0.5921, 0.9043], ["Ti", 0.8951, 0.4238, 0.7635], ["Ti", 0.9136, 0.8519, 0.5081], ["O", 0.5295, 0.9993, 0.8483], ["O", 0.5034, 0.9802, 0.6958], ["O", 0.3914, 0.3522, 0.9776], ["O", 0.137, 0.8199, 0.8718], ["B", 0.1226, 0.7272, 0.846], ["B", 0.3457, 0.5592, 0.4956], ["Ti", 0.0383, 0.7486, 0.5774], ["B", 0.1894, 0.3319, 0.594], ["Ti", 0.7806, 0.2268, 0.8352], ["B", 0.107, 0.3244, 0.7134], ["O", 0.1175, 0.1159, 0.4464], ["O", 0.0247, 0.655, 0.8554], ["O", 0.3513, 0.7505, 0.6224], ["O", 0.9558, 0.4193, 0.458], ["B", 0.539, 0.6814, 0.8502], ["O", 0.6634, 0.6036, 0.9822], ["Ti", 0.3399, 0.7544, 0.7935], ["O", 0.7885, 0.9126, 0.5351], ["B", 0.4877, 0.5112, 0.8154], ["Ti", 0.9123, 0.7161, 0.9058], ["O", 0.4017, 0.0983, 0.6501]]}, "structure_after_r2scan": {"lattice_angstrom": [[11.336, 0.0, 0.0], [0.0, 11.336, 0.0], [0.0, 0.0, 33.444]], "sites_fractional": [["Ga", 0.0171, 0.0179, 0.4227], ["Ga", 0.2202, 0.2229, 0.426], ["Ga", 0.0226, 0.5124, 0.4187], ["Ga", 0.2083, 0.7285, 0.4213], ["Ga", 0.5166, 0.0127, 0.4134], ["Ga", 0.7404, 0.2581, 0.4239], ["Ga", 0.5116, 0.5265, 0.4241], ["Ga", 0.7431, 0.7026, 0.4254], ["As", 0.135, 0.371, 0.3806], ["As", 0.3681, 0.1259, 0.381], ["As", 0.1161, 0.8758, 0.3791], ["As", 0.369, 0.6313, 0.3823], ["As", 0.616, 0.38, 0.3817], ["As", 0.873, 0.1326, 0.3839], ["As", 0.6388, 0.8649, 0.3843], ["As", 0.8789, 0.6204, 0.3778], ["Ga", 0.0004, 0.2524, 0.3401], ["Ga", 0.2478, 0.9957, 0.3386], ["Ga", 0.9973, 0.7517, 0.3374], ["Ga", 0.255, 0.5005, 0.3393], ["Ga", 0.4982, 0.2506, 0.3391], ["Ga", 0.7537, 0.0025, 0.3405], ["Ga", 0.4991, 0.7508, 0.3403], ["Ga", 0.7471, 0.497, 0.3387], ["As", 0.125, 0.125, 0.2966], ["As", 0.375, 0.375, 0.2966], ["As", 0.125, 0.625, 0.2966], ["As", 0.375, 0.875, 0.2966], ["As", 0.625, 0.125, 0.2966], ["As", 0.875, 0.375, 0.2966], ["As", 0.625, 0.625, 0.2966], ["As", 0.875, 0.875, 0.2966], ["Ga", 0.0, 0.0, 0.2542], ["Ga", 0.25, 0.25, 0.2542], ["Ga", 0.0, 0.5, 0.2542], ["Ga", 0.25, 0.75, 0.2542], ["Ga", 0.5, 0.0, 0.2542], ["Ga", 0.75, 0.25, 0.2542], ["Ga", 0.5, 0.5, 0.2542], ["Ga", 0.75, 0.75, 0.2542], ["As", 0.125, 0.375, 0.2119], ["As", 0.375, 0.125, 0.2119], ["As", 0.125, 0.875, 0.2119], ["As", 0.375, 0.625, 0.2119], ["As", 0.625, 0.375, 0.2119], ["As", 0.875, 0.125, 0.2119], ["As", 0.625, 0.875, 0.2119], ["As", 0.875, 0.625, 0.2119], ["Ga", 0.0, 0.25, 0.1695], ["Ga", 0.25, 0.0, 0.1695], ["Ga", 0.0, 0.75, 0.1695], ["Ga", 0.25, 0.5, 0.1695], ["Ga", 0.5, 0.25, 0.1695], ["Ga", 0.75, 0.0, 0.1695], ["Ga", 0.5, 0.75, 0.1695], ["Ga", 0.75, 0.5, 0.1695], ["As", 0.125, 0.125, 0.1271], ["As", 0.375, 0.375, 0.1271], ["As", 0.125, 0.625, 0.1271], ["As", 0.375, 0.875, 0.1271], ["As", 0.625, 0.125, 0.1271], ["As", 0.875, 0.375, 0.1271], ["As", 0.625, 0.625, 0.1271], ["As", 0.875, 0.875, 0.1271], ["Ga", 0.9996, 0.0001, 0.084], ["Ga", 0.246, 0.251, 0.0849], ["Ga", 0.0043, 0.5001, 0.0846], ["Ga", 0.2519, 0.7476, 0.084], ["Ga", 0.4967, 0.9991, 0.085], ["Ga", 0.7491, 0.2524, 0.086], ["Ga", 0.5005, 0.4986, 0.0862], ["Ga", 0.7551, 0.7494, 0.0854], ["As", 0.1217, 0.3715, 0.0399], ["As", 0.3723, 0.1293, 0.0427], ["As", 0.1236, 0.8704, 0.0413], ["As", 0.383, 0.6193, 0.041], ["As", 0.6272, 0.3795, 0.0439], ["As", 0.8772, 0.1366, 0.043], ["As", 0.6264, 0.8723, 0.0442], ["As", 0.8826, 0.6263, 0.0425], ["Ga", 0.9699, 0.2777, 0.996], ["Ga", 0.2659, 0.9836, 0.0043], ["Ga", 0.9815, 0.7671, 0.9984], ["Ga", 0.2743, 0.4727, 0.0027], ["Ga", 0.5017, 0.2566, 0.0034], ["Ga", 0.7203, 0.0365, 0.0098], ["Ga", 0.55, 0.7071, 0.0047], ["Ga", 0.768, 0.4889, 0.0026], ["O", 0.2976, 0.5145, 0.5209], ["O", 0.2185, 0.2797, 0.7249], ["O", 0.1826, 0.6652, 0.5748], ["B", 0.8638, 0.6235, 0.5014], ["O", 0.0315, 0.8669, 0.5425], ["B", 0.8352, 0.4185, 0.4723], ["O", 0.0468, 0.8993, 0.6257], ["O", 0.2978, 0.9312, 0.6782], ["O", 0.7264, 0.9355, 0.835], ["B", 0.4653, 0.0067, 0.8775], ["B", 0.6296, 0.6082, 0.6338], ["O", 0.0312, 0.3647, 0.7383], ["O", 0.2554, 0.4812, 0.9478], ["B", 0.4045, 0.9851, 0.6726], ["O", 0.751, 0.3326, 0.4726], ["B", 0.0418, 0.3766, 0.6412], ["O", 0.7727, 0.7928, 0.9371], ["O", 0.7365, 0.002, 0.5933], ["O", 0.2606, 0.8259, 0.4616], ["O", 0.5901, 0.9133, 0.5531], ["O", 0.3299, 0.5388, 0.606], ["O", 0.3854, 0.8836, 0.9897], ["O", 0.8345, 0.7144, 0.4751], ["O", 0.5871, 0.5913, 0.8307], ["Ti", 0.8575, 0.5493, 0.6757], ["O", 0.265, 0.3467, 0.7915], ["O", 0.9393, 0.1349, 0.6225], ["O", 0.6867, 0.3443, 0.856], ["O", 0.9325, 0.6689, 0.5324], ["B", 0.341, 0.4017, 0.9394], ["Ti", 0.3133, 0.3366, 0.8441], ["O", 0.3449, 0.9919, 0.8697], ["O", 0.4671, 0.5442, 0.7747], ["O", 0.0179, 0.0259, 0.7569], ["O", 0.5302, 0.741, 0.7577], ["B", 0.5215, 0.6236, 0.7493], ["B", 0.2903, 0.6472, 0.5906], ["O", 0.5021, 0.0149, 0.4739], ["O", 0.4283, 0.7139, 0.6632], ["O", 0.6853, 0.128, 0.8095], ["Ti", 0.2262, 0.9273, 0.9019], ["O", 0.3602, 0.8656, 0.5215], ["O", 0.4945, 0.2946, 0.6132], ["B", 0.4553, 0.7159, 0.6233], ["O", 0.9467, 0.4457, 0.6475], ["O", 0.6091, 0.1423, 0.9848], ["Ti", 0.7854, 0.1026, 0.6309], ["O", 0.0902, 0.3694, 0.6031], ["O", 0.195, 0.0216, 0.953], ["Ti", 0.2972, 0.7724, 0.6891], ["O", 0.0928, 0.3136, 0.6716], ["O", 0.0076, 0.7318, 0.9449], ["O", 0.5633, 0.5087, 0.6475], ["O", 0.7377, 0.8451, 0.7116], ["O", 0.7837, 0.0233, 0.678], ["Ti", 0.3323, 0.0688, 0.8094], ["O", 0.9554, 0.5422, 0.7996], ["O", 0.3811, 0.2034, 0.8429], ["Ti", 0.3997, 0.4204, 0.6331], ["B", 0.7995, 0.8912, 0.9587], ["O", 0.1115, 0.621, 0.4441], ["Ti", 0.6628, 0.6566, 0.9224], ["B", 0.6633, 0.0395, 0.8448], ["O", 0.3889, 0.6817, 0.4896], ["O", 0.1913, 0.7223, 0.8141], ["O", 0.4961, 0.3188, 0.5259], ["B", 0.6124, 0.2642, 0.6062], ["O", 0.582, 0.5132, 0.9126], ["O", 0.739, 0.9961, 0.9536], ["O", 0.205, 0.0996, 0.6094], ["O", 0.4098, 0.0931, 0.5617], ["B", 0.0153, 0.9998, 0.718], ["O", 0.5767, 0.262, 0.9209], ["B", 0.332, 0.7884, 0.4903], ["B", 0.9209, 0.0144, 0.7844], ["O", 0.9624, 0.6942, 0.6174], ["Ti", 0.5526, 0.3848, 0.8868], ["Ti", 0.0135, 0.77, 0.6608], ["O", 0.5664, 0.5808, 0.7141], ["O", 0.9383, 0.6678, 0.696], ["O", 0.9433, 0.2785, 0.8662], ["B", 0.037, 0.3547, 0.8639], ["Ti", 0.3433, 0.358, 0.5116], ["O", 0.9315, 0.1088, 0.8181], ["Ti", 0.057, 0.1401, 0.8499], ["O", 0.4996, 0.747, 0.9534], ["O", 0.0335, 0.4731, 0.862], ["O", 0.1435, 0.2948, 0.8608], ["B", 0.4039, 0.8203, 0.9561], ["O", 0.811, 0.4786, 0.7223], ["Ti", 0.3514, 0.158, 0.6065], ["Ti", 0.6287, 0.1122, 0.9282], ["O", 0.9401, 0.9046, 0.7033], ["O", 0.5684, 0.6894, 0.612], ["O", 0.8291, 0.3204, 0.7912], ["Ti", 0.0727, 0.0516, 0.6355], ["B", 0.587, 0.2485, 0.534], ["O", 0.1762, 0.0839, 0.821], ["B", 0.5836, 0.1073, 0.4753], ["B", 0.8181, 0.9283, 0.6998], ["B", 0.2729, 0.2663, 0.761], ["O", 0.0875, 0.0643, 0.8988], ["O", 0.1624, 0.7184, 0.6684], ["O", 0.6245, 0.1365, 0.4387], ["O", 0.6853, 0.2309, 0.6364], ["B", 0.7057, 0.0554, 0.7763], ["O", 0.4122, 0.4498, 0.6875], ["O", 0.3374, 0.1637, 0.7661], ["O", 0.9422, 0.9355, 0.4634], ["O", 0.8134, 0.0388, 0.761], ["O", 0.3048, 0.7248, 0.7396], ["O", 0.8631, 0.3828, 0.9769], ["O", 0.2789, 0.3131, 0.6278], ["B", 0.5137, 0.5133, 0.6862], ["O", 0.5947, 0.7402, 0.8803], ["O", 0.254, 0.3055, 0.5594], ["O", 0.8872, 0.861, 0.8732], ["O", 0.7117, 0.1093, 0.8779], ["O", 0.6255, 0.6177, 0.4445], ["O", 0.6134, 0.1479, 0.5119], ["O", 0.0814, 0.0553, 0.6903], ["O", 0.742, 0.6141, 0.6434], ["O", 0.6544, 0.2584, 0.5681], ["Ti", 0.5912, 0.8747, 0.7299], ["O", 0.3188, 0.8248, 0.9259], ["B", 0.0005, 0.56, 0.836], ["O", 0.4326, 0.7303, 0.8346], ["B", 0.1046, 0.0982, 0.9394], ["O", 0.4238, 0.481, 0.4693], ["B", 0.8424, 0.9006, 0.8379], ["O", 0.3473, 0.921, 0.7881], ["O", 0.5031, 0.0192, 0.9158], ["B", 0.7061, 0.9432, 0.559], ["O", 0.6078, 0.0016, 0.7608], ["O", 0.3734, 0.372, 0.9011], ["Ti", 0.4642, 0.9769, 0.5292], ["O", 0.8788, 0.8921, 0.9888], ["O", 0.0493, 0.1841, 0.9577], ["O", 0.8306, 0.5109, 0.5], ["O", 0.4578, 0.4306, 0.8349], ["O", 0.2916, 0.2749, 0.4722], ["O", 0.9164, 0.9044, 0.8055], ["O", 0.8028, 0.6077, 0.9005], ["Ti", 0.905, 0.4295, 0.7626], ["Ti", 0.9111, 0.8504, 0.5047], ["O", 0.5351, 0.0178, 0.845], ["O", 0.5002, 0.9344, 0.6914], ["O", 0.3927, 0.3553, 0.9749], ["O", 0.1352, 0.8374, 0.8703], ["B", 0.1171, 0.7463, 0.8444], ["B", 0.3683, 0.5647, 0.4927], ["Ti", 0.0371, 0.7319, 0.5697], ["B", 0.2011, 0.3326, 0.5941], ["Ti", 0.7897, 0.2433, 0.8372], ["B", 0.1123, 0.3206, 0.712], ["O", 0.1198, 0.1166, 0.4446], ["O", 0.0196, 0.6733, 0.8526], ["O", 0.3672, 0.7398, 0.5964], ["O", 0.9235, 0.412, 0.4454], ["B", 0.5397, 0.6919, 0.8488], ["O", 0.6662, 0.6092, 0.9796], ["Ti", 0.3355, 0.7653, 0.7926], ["O", 0.7863, 0.9139, 0.5309], ["B", 0.5037, 0.5213, 0.8129], ["Ti", 0.9066, 0.7304, 0.9041], ["O", 0.4197, 0.0783, 0.6477]]}, "definitions": "The barrier for holes is the channel's valence edge less the insulator's, and that for electrons is the insulator's conduction edge less the channel's. By our own rule, the glass's valence edge passes over one filled level for every 20 anions, which in oxides usually puts it 0.2 to 0.7 eV under the highest, and with nitrogen can put it further. Its conduction edge passes over up to as many empty levels that are spread over fewer than ten atoms.", "run_times": ["r²SCAN and HSE06 on the channel's crystal in our DFT code (8 atoms): 46 s on 16 vCPUs (Intel Xeon).", "melt, quench and vibrations of the glass with PET-MAD, 6 runs (116 atoms): 2,432 to 7,744 s each on 4 vCPUs (AMD EPYC).", "r²SCAN relaxation of the glass in our DFT code, 6 runs (116 atoms): 230 to 611 s each on 16 vCPUs (AMD EPYC, Intel Xeon).", "levels of the glass in our DFT code, once with HSE06 and twice with dielectric-dependent PBE0, 6 runs (116 atoms): 297 to 753 s each on 16 vCPUs (AMD EPYC, Intel Xeon).", "melt and quench of the insulator on the channel with PET-MAD, 10 runs (254 atoms): 1,194 to 2,046 s each on 16 vCPUs (AMD EPYC, Intel Xeon).", "r²SCAN relaxation of the stack in our DFT code, 10 runs (254 atoms): 349 to 674 s each on 16 vCPUs (AMD EPYC, Intel Xeon)."]}